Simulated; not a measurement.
{"formula": "TiMnSn", "space_group": "P6_3/mmc", "property": "Bader charges", "method": {"name": "r²SCAN, with Bader's analysis of the density", "program": "our DFT code", "known_error": "In our tests on over 100 crystals, our DFT code's and VASP's mean charges of an element differed by 0.01 e in the median, and by about 0.3 e at most, in perchlorates, where our DFT code's match a calculation with all the electrons."}, "notes": ["A Bader charge is not an oxidation state: in a salt it's usually smaller, and in an alloy it also counts how the atoms share the space.", "Our own script averages the atoms' charges, and gives any maximum of the density on a bond between two like atoms of a non-metal or metalloid to those atoms.", "Electrons between the atoms, as in an electride, count as an atom's unless the density has a maximum there.", "The values leave out spin–orbit coupling.", "The remaining notes are on the crystal's structure and ground state.", "r²SCAN can give a metal moments that are too large, or that the real one lacks, and can choose the wrong order.", "r²SCAN's large moments on Mn made several metals' volumes over 5% too large in our tests."], "values": {"mean_charges_e": {"Ti": 1.02, "Mn": 0.0, "Sn": -1.01}, "mean_basin_volumes_Å3": {"Ti": 12.7, "Mn": 15.4, "Sn": 24.8}}, "structure": {"cell": {"a": 4.601, "c": 5.775}, "sites": [["Ti", "2a", 0, 0, 0], ["Mn", "2c", "1/3", "2/3", 0.25], ["Sn", "2d", "1/3", "2/3", 0.75]], "relaxed_in": "r²SCAN", "starting_structure": "a calculated one from the Alexandria database"}, "ground_state": {"method": "r²SCAN", "program": "our DFT code", "energy_above_hull_meV_per_atom": 0, "magnetic_order": "ferrimagnetic"}, "run_times": {"this_property": ["Our DFT code, r²SCAN single point with Bader charges (6 atoms, 1,089 k-points, spin-polarised): 67 s on 4 vCPUs (Intel Xeon)."]}}